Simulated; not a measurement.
{"formula": "Rb2KIF6", "space_group": "P-1", "property": "band gap", "method": {"name": "HSE06, without phonons or spin–orbit coupling, but for the values that name the coupling", "program": "dft"}, "notes": ["The change that spin–orbit coupling makes to the gap is from HSE06 made self-consistent with it.", "Coordinates of k are in the reciprocal axes of the conventional cell."], "values": {"band_gap_eV": 5.02, "gap_type": "indirect, but nearly direct", "valence_top_at": "zone-boundary point k = (0.5, −0.5, 0)", "conduction_bottom_at": "zone-boundary point k = (0.5, 0, 0)", "least_direct_gap_eV": 5.04, "least_direct_gap_at": "zone-boundary point k = (0.5, 0, 0)", "band_gap_with_spin_orbit_eV": 4.95, "least_direct_gap_with_spin_orbit_eV": 4.97}, "structure": {"cell": {"a": 5.35, "b": 5.669, "c": 7.261, "alpha": 107.46, "beta": 102.73, "gamma": 94.21}, "sites": [["Rb", "2i", 0.2443, 0.7419, 0.4938], ["K", "1a", 0, 0, 0], ["I", "1e", 0.5, 0.5, 0], ["F", "2i", 0.1502, 0.5546, 0.8554], ["F", "2i", 0.2167, 0.189, 0.385], ["F", "2i", 0.4038, 0.1272, 0.8617]], "relaxed_in": "r²SCAN", "starting_structure": "a calculated one from the Alexandria database"}, "ground_state": {"method": "r²SCAN", "program": "dft", "energy_above_hull_meV_per_atom": 70, "band_gap_eV": 3.73, "band_gap_with_spin_orbit_eV": 3.63, "magnetic_order": "none"}, "notes_on_the_results": {"on_the_method": {"known_error": "In our tests on ten ionic halides to which it gave 4 to 6 eV, HSE06 was 1.1 to 2.6 eV narrower than the measured band gap."}}, "run_times": {"this_property": ["HSE06 single point with band energies, 2 runs (10 atoms): 5 s (18 k-points, bands at 2 k-points) and 10 s (30 k-points, bands at 7 k-points) on 16 vCPUs (AMD EPYC).", "HSE06+SOC single point with band energies (10 atoms, 18 k-points, bands at 2 k-points): 88 s on 16 vCPUs (Intel Xeon).", "Together these used 27 vCPU-minutes."]}}